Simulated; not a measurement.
{"molecule": "GaCl2(iPr-amd)", "what": "The cross section and rate for the ionisation of dichloro(N,N'-diisopropylacetamidinato)gallium by electrons, with its polarisability, in the gas", "formula": "C8H17Cl2GaN2", "ligands": {"iPr-amd": "N,N'-diisopropylacetamidinato"}, "about": "Each species is calculated as one molecule in vacuum, in its lowest form found. Molecules are chosen to fill series, and some have never been made.", "series": ["The ions of MCl2(iPr-amd), in the gas", "The ions of GaCl2X, in the gas"], "method": {"structure": "The lowest form found of the neutral, a singlet, from starts that the learned potential OrbMol-v2 proposed. It was relaxed in ωB97X-D3(BJ), in PySCF.", "cross_section": "The binary-encounter-Bethe (BEB) model of Kim and Rudd (Phys. Rev. A 50, 3954), a formula with no fitted constant, on the binding and kinetic energies of Hartree–Fock orbitals from PySCF 2.15.1. Those are in def2-TZVP. The level with the largest share (99%) of the orbital that ωB97X-D3(BJ)'s ion lacks is moved to ωB97M-V's vertical ionisation energy, as is any that lies above that, and the others keep Hartree–Fock's energies, which are often too deep. The rates depend strongly on those levels, so they're rougher than the peak. It's the total over all the ions that a collision gives, but leaves out excitation followed by autoionisation. Orbitals of like energies are listed together. Atoms beyond Ne have that basis uncontracted, and SBKJC core potentials, after Huo and Kim (Chem. Phys. Lett. 319, 576). Ionisation from those cores is left out.", "on_G₀W₀'s_levels": "The same sum, on ωB97X-D3(BJ)'s orbitals in that basis, with their binding energies from PySCF's G₀W₀ (density-fitted, by analytic continuation), and with no level moved. Each estimates a band of the photoelectron spectrum, without spin–orbit coupling, though beyond about 20 eV a real band often breaks up into satellites. Levels that DFT puts deeper than 40 eV only keep DFT's energies, and are marked so. A level's make-up is Löwdin's, in the free atoms' orbitals.", "dipole_and_polarisability": "ωB97M-V without its VV10 term, in PySCF, with all electrons in x2c-TZVPPall and diffuse functions. The polarisability is the electronic part alone, from the dipole in small static fields."}, "checks_against_measurements": ["On 13 measured peak cross sections of main-group molecules (etchants, CO2 and halides of Si, Ga, Ge and Sn), BEB on Hartree–Fock's levels is off by a mean of 1.54 Å² (20.6%), and it misses the limits that were set beforehand (20% in values, 50% in their differences, and 85% of those with the right sign). Its mean signed error is -9.8%, and its largest is 3.71 Å². Its differences between related molecules are 38% off, and 10 of the 11 that are clearly not zero have the right sign. On those 13, BEB on G₀W₀'s levels is off by 22.7%, and misses the limits too. On 7 more (alcohols, oxides of nitrogen and C2H2), which are too few to judge, the two are off by 12.5% and 20.6%, or 16.1% and 19.5% with a rough value for SiMe4.", "The rates, and the cross sections away from the peak, aren't checked.", "On 240 measured photoelectron bands up to 20 eV, of 50 small closed-shell molecules with no metal (matched in order), G₀W₀ is off by a mean of 0.24 eV (1.6%) and at most 1.0 eV, which passes the limit of 3% that was set beforehand. On 58 measured first bands of closed shells, many with heavy atoms, G₀W₀ is off by a mean of 0.15 eV (1.3%) and at most 0.5 eV, which passes the limit of 3% that was set beforehand. Radicals' aren't checked.", "On 16 measured polarisabilities (of hydrides, halides, three metallocenes and OsO4), ωB97M-V is off by a mean of 0.31 Å³ (3.6%), which passes the limit of 6% that was set beforehand, as do its trends. It had no case like this one, so this counts as unchecked."], "vertical_ionisation_energy_eV": {"ωB97M-V": 8.33, "PBE0-D3(BJ)": 8.15, "r²SCAN-D4": 8.04, "B2GP-PLYP-D3(BJ)": 8.39}, "Hartree–Fock_orbitals_[binding_eV,kinetic_eV,electrons]": [[9.6, 47.0, 2, "moved to the ionisation energy"], [11.5, 25.2, 2], [11.6, 34.3, 4], [11.8, 24.4, 2], [12.5, 34.3, 2], [12.8, 31.4, 4], [13.2, 30.4, 2], [13.7, 38.2, 2], [13.8, 31.8, 4], [14.3, 30.9, 2], [14.5, 34.8, 2], [14.9, 28.7, 6], [15.6, 28.5, 4], [16.0, 30.2, 2], [16.3, 28.1, 2], [16.9, 28.5, 4], [17.5, 28.2, 2], [18.6, 33.1, 2], [19.1, 32.0, 2], [20.4, 36.9, 2], [21.5, 39.5, 2], [23.4, 40.5, 2], [25.6, 35.0, 4], [27.7, 40.1, 2], [27.7, 45.1, 2], [28.1, 32.2, 2], [28.6, 27.0, 2], [29.4, 40.3, 2], [32.0, 166.7, 2], [32.6, 339.7, 8], [33.2, 226.5, 2], [35.7, 58.0, 2], [123.7, 166.7, 6], [179.6, 88.5, 2], [306.4, 435.9, 16], [423.5, 601.8, 4]], "BEB_cross_section_Å²": {"10 eV": 0.268, "12 eV": 0.713, "15 eV": 3.22, "20 eV": 9.96, "30 eV": 20.3, "50 eV": 29.3, "70 eV": 31.4, "100 eV": 30.9, "200 eV": 24.9, "500 eV": 14.8, "1000 eV": 9.08}, "its_peak": {"eV": 78, "Å²": 31.6}, "BEB_rate_coefficient_for_Maxwellian_electrons_m³_per_s": {"kT = 2 eV": {"value": 5.9e-16, "with_the_methods'_highest_and_lowest_ionisation_energies": [5.8e-16, 6.5e-16]}, "kT = 3 eV": {"value": 5e-15, "with_the_methods'_highest_and_lowest_ionisation_energies": [5e-15, 5.2e-15]}, "kT = 5 eV": {"value": 3.5e-14, "with_the_methods'_highest_and_lowest_ionisation_energies": [3.5e-14, 3.6e-14]}, "kT = 10 eV": {"value": 2e-13, "with_the_methods'_highest_and_lowest_ionisation_energies": [2e-13, 2e-13]}}, "on_G₀W₀'s_levels": {"G₀W₀_levels_[binding_eV,kinetic_eV,electrons,make-up]": [[8.6, 49.3, 2, "82% N 2p"], [10.8, 26.3, 2, "96% Cl 3p"], [10.8, 37.4, 4, "65% Cl 3p"], [11.0, 25.4, 2, "98% Cl 3p"], [11.6, 36.1, 2, "46% Cl 3p, 28% C 2p"], [11.9, 31.6, 4, "38% Cl 3p, 22% C 2p"], [12.4, 31.2, 2, "42% C 2p, 34% Cl 3p"], [12.7, 38.9, 2, "52% C 2p, 21% H 1s"], [12.9, 32.8, 4, "54% C 2p, 29% H 1s"], [13.3, 33.9, 4, "44% C 2p, 30% H 1s"], [14.0, 29.4, 6, "57% C 2p, 35% H 1s"], [14.6, 29.7, 6, "50% C 2p"], [15.2, 29.2, 2, "59% C 2p, 31% H 1s"], [15.6, 29.3, 4, "66% C 2p, 24% H 1s"], [16.0, 29.0, 2, "56% C 2p, 20% N 2p"], [17.0, 33.9, 2, "54% C 2p"], [17.4, 32.3, 2, "53% C 2p, 25% N 2p"], [18.2, 37.1, 2, "34% C 2p, 20% N 2p"], [19.3, 41.3, 2, "29% C 2p, 27% H 1s"], [20.7, 42.8, 2, "29% C 2s, 23% N 2p"], [22.7, 36.0, 4, "48% C 2s, 32% H 1s"], [23.6, 101.2, 2, "66% Cl 3s, 23% Ga 3d"], [24.0, 63.4, 4, "36% C 2s, 20% C 2p"], [24.2, 104.6, 2, "52% Cl 3s, 24% Ga 3d"], [25.9, 184.0, 4, "46% Ga 3d, 31% C 2s"], [26.3, 318.0, 2, "89% Ga 3d"], [26.3, 353.2, 2, "100% Ga 3d"], [26.4, 257.5, 4, "74% Ga 3d, 22% Cl 3s"], [27.6, 59.2, 2, "37% N 2s, 25% C 2s"], [30.0, 52.0, 2, "40% N 2s, 31% C 2s"], [105.6, 165.5, 6, "100% Ga 3p", "DFT's"], [156.5, 87.8, 2, "99% Ga 3s", "DFT's"], [280.4, 435.5, 16, "99% C 1s", "DFT's"], [392.4, 601.3, 4, "100% N 1s", "DFT's"]], "BEB_cross_section_Å²": {"10 eV": 0.194, "12 eV": 1.05, "15 eV": 4.68, "20 eV": 12.7, "30 eV": 24.1, "50 eV": 33.5, "70 eV": 35.5, "100 eV": 34.5, "200 eV": 27.6, "500 eV": 16.4, "1000 eV": 10.1}, "its_peak": {"eV": 74, "Å²": 35.5}, "BEB_rate_coefficient_for_Maxwellian_electrons_m³_per_s": {"kT = 2 eV": 7.6e-16, "kT = 3 eV": 6.5e-15, "kT = 5 eV": 4.5e-14, "kT = 10 eV": 2.4e-13}, "agreement": "Its first level, at 8.63 eV, is 4% above ωB97M-V's vertical ionisation energy. Its peak is 12% above that on Hartree–Fock's levels, and its rate at kT = 3 eV is 31% above theirs."}, "in_ωB97M-V": {"dipole_moment_D": 6.37, "mean_polarisability_Å³": 24.9}, "atoms_in_ωB97X-D3(BJ)_Å": "Ga 0.000 0.000 0.000; Cl -1.107 1.088 -1.487; Cl 1.597 -1.226 -0.756; C 2.542 1.087 2.847; C 1.336 1.840 2.280; C 1.748 2.834 1.197; N 0.375 0.918 1.698; C -0.483 0.130 2.336; C -0.778 0.175 3.806; N -1.044 -0.731 1.493; C -2.159 -1.621 1.769; C -3.494 -0.897 1.570; C -2.037 -2.837 0.854; H 3.280 1.786 3.273; H 3.031 0.505 2.049; H 2.238 0.385 3.639; H 0.846 2.402 3.096; H 0.869 3.361 0.795; H 2.456 3.577 1.593; H 2.239 2.304 0.364; H -0.286 1.027 4.291; H -1.862 0.246 3.973; H -0.426 -0.754 4.280; H -2.089 -1.965 2.817; H -3.573 -0.534 0.533; H -3.580 -0.025 2.237; H -4.342 -1.570 1.772; H -1.074 -3.347 1.006; H -2.852 -3.554 1.039; H -2.092 -2.523 -0.202", "run_times": ["ωB97X-D3(BJ) relaxations of a neutral species, with its vibrations, and its single points in four functionals and with spin–orbit coupling, and its ions at that structure, its Hartree–Fock orbitals and its dipole in small fields, in PySCF (30 atoms): 2,292 s on 16 vCPUs (AMD EPYC).", "ωB97X-D3(BJ) single points of a neutral and its cation, with the neutral's Hartree–Fock orbitals and G0W0 levels, in PySCF (30 atoms): 522 s on 16 vCPUs (AMD EPYC)."]}